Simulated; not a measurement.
{"formula": "SrBiO2(NO3)", "space_group": "Cm", "property": "piezoelectric response", "method": {"name": "r²SCAN, from the Berry phases and stresses of strained cells, the Born charges and the vibrations at Γ, at 0 K", "program": "dft", "known_error": "In our tests of r²SCAN on three crystals like wurtzite, d₃₃ was 2 to 20% from the measured one, and a soft crystal's coefficients, or those whose electrons' and atoms' parts largely cancel, can be much further off."}, "notes": ["The coefficients are the independent ones of one domain, in Voigt's notation, with x along a and y in the plane of a and b. e is for a held strain, and d for a free crystal. Both change sign in the inverted crystal.", "The values leave out spin–orbit coupling."], "caution": "Some of these results are doubtful; see the notes after them.", "values": {"largest_longitudinal_e_C_per_m2": 0.21, "largest_longitudinal_d_pC_per_N": 2.2, "largest_shear_d_pC_per_N": 4.2, "size_of_hydrostatic_d_pC_per_N": 2.3, "largest_longitudinal_g_mV_m_per_N": 25.0, "largest_thickness_coupling_k2_percent": 0.6, "largest_shear_thickness_coupling_k2_percent": 0.7, "largest_clamped_film_e31f_C_per_m2": 0.15, "largest_harvesting_figure_GPa": 0.19, "e_C_per_m2": {"e11": -0.1, "e12": 0.03, "e13": 0.13, "e15": -0.05, "e24": 0.03, "e26": -0.04, "e31": 0.01, "e32": -0.12, "e33": -0.19, "e35": 0.02}, "d_pC_per_N": {"d11": -1.1, "d12": 0.1, "d13": 1.5, "d15": -2.5, "d24": 1.5, "d26": -2.3, "d31": 0.7, "d32": -1.3, "d33": -1.6, "d35": 0.7}, "elastic_constants_GPa": {"C11": 116, "C12": 26.5, "C13": 23.0, "C22": 62.0, "C23": 33.7, "C33": 99.6, "C44": 19.6, "C55": 17.1, "C66": 19.4, "C15": 3.5, "C25": -0.1, "C35": -1.6, "C46": 0.8}}, "structure": {"cell": {"a": 5.688, "b": 14.469, "c": 5.83, "beta": 89.49}, "sites": [["Sr", "4b", 0, 0.1569, 0], ["Bi", "4b", -0.0013, 0.3187, 0.5029], ["N", "2a", 0.4791, 0, 0.9708], ["N", "2a", 0.9818, 0, 0.4744], ["O", "2a", 0.2828, 0, 0.8747], ["O", "2a", 1.0501, 0, 0.2674], ["O", "4b", 0.075, 0.4246, 1.0183], ["O", "4b", 0.2474, 0.2484, 0.2722], ["O", "4b", 0.2476, 0.2493, 0.7328], ["O", "4b", 0.4477, 0.4249, 0.5736]], "relaxed_in": "r²SCAN", "starting_structure": "a calculated one from the Materials Project"}, "ground_state": {"method": "r²SCAN", "program": "dft", "energy_above_hull_meV_per_atom": 0, "magnetic_order": "none"}, "notes_on_the_results": {"notes": ["The longitudinal e is largest in size along (x, y, z) = (−0.27, 0.00, 0.96), at −0.21 C/m². Of that, +0.11 comes from the electrons with the atoms held, and −0.32 from the atoms' shifts.", "A plate's most nearly longitudinal thickness vibration has a coupling k² of up to 0.6%, with the plate's normal along (x, y, z) = (−0.35, 0.00, 0.94). Along it, the static permittivity with the cell held is 9.7, and the stiffness against stretching is 92 GPa. A shear thickness vibration's k² is up to 0.7%, with the normal along (x, y, z) = (−0.80, 0.00, 0.59). Its motion is along (x, y, z) = (0.42, 0.00, 0.91), with an e of 0.17 C/m² in size and a stiffness at zero field of 39.8 GPa. The static permittivity along that normal is 11.8.", "In a film that its substrate holds in the plane, the transverse coefficient e₃₁,f, which is the charge on its faces for a stretch in the plane, is up to 0.15 C/m² in size, with the film's normal along (x, y, z) = (1.00, 0.00, 0.05). With that normal, e₃₁,f is +0.15 C/m² for a stretch along (x, y, z) = (−0.05, 0.00, 1.00), against +0.05 for one across that. Of the +0.15, −0.02 comes from the electrons with the atoms held, and +0.17 from the atoms' shifts, to which the vibration at 78 cm⁻¹ (54% O, 28% Bi and 12% N, by kinetic energy) gives +0.17. The harvesting figure e₃₁,f²/ε is up to 0.19 GPa, with the normal along (x, y, z) = (1.00, 0.00, 0.05), where the film's relative permittivity is 13.0.", "In size, the largest longitudinal d is 2.2 pC/N, along (x, y, z) = (−0.40, 0.00, 0.92). The largest voltage coefficient g of a plate with electrodes on its faces, which is d over the free crystal's permittivity, both along its normal, is 25.0 mV m/N, along (x, y, z) = (−0.33, 0.00, 0.94). The largest shear coefficient of any cut is 4.2 pC/N in size, with the field along (x, y, z) = (−0.88, 0.00, 0.47), and the shear in a plane that contains the field. The hydrostatic coefficient, which is the polarisation that an equal pressure on all sides gives, is 2.3 pC/N in size.", "Without the outer atoms of its molecular groups or complex anions, the crystal is within 0.2 Å of having an inversion centre. So the effect rests on the orientation that those have here.", "The remaining notes are on the crystal's structure and ground state.", "The crystal's relaxation moved far from the starting structure.", "Learned potentials relaxed some other structures of this formula and put them higher, and DFT didn't calculate them, so one may still be lower.", "Without spin–orbit coupling, a wide gap in r²SCAN of an oxide of Bi is typically within about 10% of the measured edge of absorption."]}, "run_times": {"this_property": ["r²SCAN DFPT Γ-point phonons, permittivity and Born charges with their ground state (16 atoms, 72 k-points, further k-points of its own for the field's response): 69 s on 16 vCPUs (AMD EPYC).", "r²SCAN single point with Berry-phase polarisation, 5 runs (16 atoms, 5×5×5 k-mesh): 25 to 27 s each on 4 vCPUs (AMD EPYC), summing to 2.2 min.", "r²SCAN single point with Berry-phase polarisation, 4 runs (16 atoms, 5×5×5 k-mesh): 12 to 16 s each on 16 vCPUs (AMD EPYC), summing to 55 s.", "Together these used 42 vCPU-minutes."]}}